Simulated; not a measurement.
{"subject": "Diffusion of Sn along the Σ3 (111)[1-10] symmetric tilt boundary of Ir (fcc)", "series": ["Solutes and the host's own atoms diffusing along the Σ3 (111)[1-10] symmetric tilt boundary of Ir (fcc), in which the moving element changes", "Diffusion of Sn along grain boundaries of Ir (fcc), in which the boundary changes", "Diffusion of Sn along the Σ3 (111)[1-10] symmetric tilt boundary of metals, in which the host changes"], "method": "Plane-wave PAW r²SCAN, at a cutoff of 570 eV, with no spin–orbit coupling, zero-point energy, tunnelling or entropy. The periodic cell has 144 sites and one defect, 9.4 Å from its images. Its size is fixed, as are the atoms at its second boundary, 13.3 Å away. The perfect crystal's cell has 108 sites, and meshes that are about as dense. A learned potential proposed the defect's forms and the hops between them, some of several atoms at once, within about 4.5 Å of the boundary. An optimiser of ours then relaxed on r²SCAN's forces the forms that might be lowest, and the forms and saddles of the lowest routes, aiming at 0.03 eV/Å, on 6 k-points and with a Gaussian smearing of 0.25 eV. Those runs had no spin. Hops in which atoms pass from site to site in a ring round the cell were left out. Each relaxed hop was traced from end to end, in steps that move no atom by more than about 1 Å, so a short one may have no points but its ends and its top. No frequencies were calculated. Each energy is a single point on 30 k-points, with a search for lower electronic states, extrapolated from a smearing of 0.15 eV. There the program solves a few k-points and interpolates to the rest, and the search's trials take a coarser mesh. The other methods are such single points on r²SCAN's deciding structures, on 30 k-points, scaled to their own volume of Ir: PBEsol (330 eV, lengths × 0.9959) and RPBE (330 eV, lengths × 1.011). Lengths, charges and moments are r²SCAN's. A route is a chain of hops that carries Sn on without end, at least partly along the named direction, and its migration barrier is its highest point over that defect's lowest form. A guest and its vacancy or extra atom travel together, within about half the cell's width, so routes on which they part are left out. Each activation energy counts from the lowest state in its own cell, so where the boundary binds the mover it can have a higher one than the crystal and still carry more. An activation energy adds the cost of forming that defect from the lowest state of Sn in the same cell, with the host's atoms taken from or given to the perfect crystal.", "known_errors": "In random cases without a gap, a second search, twice as hard and on another potential, changed the easiest direction's value by 0.03 eV on average (2% of the mean value), and by over 0.1 eV in 4 of 32, and the other direction's by 0.02 eV on average (1% of the mean value), and by over 0.1 eV in 3 of 32. In tests, mostly of metals' grain boundaries, a new search in a cell of about twice the area changed the easiest direction's value by 0.15 eV on average (8% of the mean value), and by over 0.1 eV in 7 of 12, and the other direction's by 0.13 eV on average (6% of the mean value), and by over 0.1 eV in 3 of 11. One ordered boundary or interface at 0 K isn't a real one, which is more disordered and has many routes.", "lab_check": "This sort missed its lab check, of activation energies in metals. Differences between guests in one metal were off by 0.41 eV, or 148% of their measured size. Differences between metals' self-diffusion were off by 0.50 eV, or 54% of their measured size. Most guests' measurements are of the triple product, which includes segregation, and were compared with the route's top over the guest in the perfect crystal. The median of three of our higher-energy boundaries stood for a polycrystal. Each was taken in its easiest direction, though a real polycrystal needs the harder ones too.", "clean_boundary": {"method": "r²SCAN", "crystal": "fcc", "sigma": 3, "disorientation_deg": 60.0, "excess_volume_A": 0.0, "work_of_separation_J_m2": 4.87, "roomiest_hole_radius_A": 1.93, "roomiest_hole_radius_in_the_bulk_A": 1.92, "repeat_in_coincidence_cells": 1, "found_by": "A search of 3,887 trials on interatomic potentials, ranked by the learned PET-MAD, varied the grains' slide, the boundary's number of atoms and its repeat, at the crystal's composition. r²SCAN relaxed the lowest candidates, and this is the lowest of those that ended soundly, or the simplest that ties with it."}, "in_the_perfect_crystal": [{"defect": "Sn on a site", "searched": {"PET-MAD": {"starts": 5, "forms": 1}, "r²SCAN": {"forms": 1}}, "forms": [{"form": "A", "Sn": {"neighbours_A": {"Ir": [2.76, 2.76, 2.76, 2.76, 2.76, 2.76, 2.76, 2.76, 2.76, 2.76, 2.76, 2.76]}, "next_atom_beyond_those_A": 3.84, "Voronoi_volume_A3": 14.9, "from_the_nearest_Ir_site_A": 0.0, "Bader_charge_e": 1.2}, "over_the_lowest_form_eV": {"r²SCAN": 0.0}}], "lowest_form_over_the_lowest_state_of_Sn_here_eV": {"r²SCAN": 0.0, "PBEsol": 0.0, "RPBE": 0.0}}, {"defect": "Sn in place of Ir, with one Ir vacancy", "searched": {"PET-MAD": {"starts": 20, "forms": 4, "paths": 8}, "r²SCAN": {"forms": 2, "paths": 2}}, "forms": [{"form": "A", "Sn": {"neighbours_A": {"Ir": [2.68, 2.68, 2.68, 2.68, 2.76, 2.76, 2.85, 2.85, 2.85, 2.85, 2.92]}, "next_atom_beyond_those_A": 3.67, "Voronoi_volume_A3": 16.5, "from_the_nearest_Ir_site_A": 0.2, "Bader_charge_e": 1.15}, "emptiest_Ir_site_before_it_was_emptied": {"neighbours_A": {"Ir": [2.72, 2.72, 2.72, 2.72, 2.72, 2.72, 2.72, 2.72, 2.72, 2.72, 2.72, 2.72]}, "next_atom_beyond_those_A": 3.84, "Voronoi_volume_A3": 14.2}, "nearest_atom_to_that_site_now_A": 2.52, "Sn_to_that_A": 2.52, "over_the_lowest_form_eV": {"r²SCAN": 0.0}}, {"form": "B", "Sn": {"neighbours_A": {"Ir": [2.75, 2.76, 2.76, 2.76, 2.76, 2.77, 2.77, 2.77, 2.77, 2.77, 2.78, 2.78]}, "next_atom_beyond_those_A": 3.83, "Voronoi_volume_A3": 15.0, "from_the_nearest_Ir_site_A": 0.01, "Bader_charge_e": 1.18}, "emptiest_Ir_site_before_it_was_emptied": {"neighbours_A": {"Ir": [2.72, 2.72, 2.72, 2.72, 2.72, 2.72, 2.72, 2.72, 2.72, 2.72, 2.72, 2.72]}, "next_atom_beyond_those_A": 3.84, "Voronoi_volume_A3": 14.2}, "nearest_atom_to_that_site_now_A": 2.64, "Sn_to_that_A": 4.7, "over_the_lowest_form_eV": {"r²SCAN": 0.46}}], "lowest_form_over_the_lowest_state_of_Sn_here_eV": {"r²SCAN": 1.21, "PBEsol": 1.41, "RPBE": 1.12}, "main_hops": [{"hop": 1, "between_forms": ["A", "A"], "atoms_that_move_A": [["Sn", 2.32]], "Sn_at_the_top": {"neighbours_A": {"Ir": [2.5, 2.51, 2.51, 2.51]}, "next_atom_beyond_those_A": 3.02, "Voronoi_volume_A3": 18.4, "Bader_charge_e": 1.15}, "top_over_its_two_ends_eV": {"r²SCAN": [0.81, 0.81]}, "top_over_the_lowest_form_eV": {"r²SCAN": 0.81}}, {"hop": 2, "between_forms": ["A", "B"], "atoms_that_move_A": [["Ir", 2.61]], "Ir_at_the_top": {"neighbours_A": {"Ir": [2.48, 2.49, 2.49, 2.5, 2.87, 2.91, 2.94, 2.95]}, "next_atom_beyond_those_A": 3.42, "Voronoi_volume_A3": 17.7, "Bader_charge_e": 0.06}, "top_over_its_two_ends_eV": {"r²SCAN": [2.67, 2.21]}, "top_over_the_lowest_form_eV": {"r²SCAN": 2.67}}], "lowest_route_in_any_direction": {"hops_in_a_repeat": 7, "repeat_A": 2.72, "highest_hop": 2, "migration_barrier_eV": {"r²SCAN": 2.67, "PBEsol": 2.8, "RPBE": 2.5}}}, {"defect": "Sn as an interstitial, or on a site beside an interstitial Ir atom", "not_calculated": "The learned potential put this defect's forms, and any routes that it found, over 1 eV above another's."}], "at_the_boundary": [{"defect": "Sn on a site", "searched": {"PET-MAD": {"starts": 15, "forms": 3}, "r²SCAN": {"forms": 3}}, "forms": [{"form": "A", "Sn": {"height_A": 2.21, "neighbours_A": {"Ir": [2.75, 2.75, 2.75, 2.75, 2.75, 2.75, 2.76, 2.76, 2.76, 2.77, 2.78, 2.78]}, "next_atom_beyond_those_A": 3.83, "Voronoi_volume_A3": 14.9, "from_the_nearest_Ir_site_A": 0.03, "Bader_charge_e": 1.21}, "over_the_lowest_form_eV": {"r²SCAN": 0.0}}, {"form": "B", "Sn": {"height_A": 0.0, "neighbours_A": {"Ir": [2.76, 2.76, 2.76, 2.76, 2.76, 2.76, 2.76, 2.76, 2.76, 2.76, 2.76, 2.77]}, "next_atom_beyond_those_A": 3.85, "Voronoi_volume_A3": 14.9, "from_the_nearest_Ir_site_A": 0.0, "Bader_charge_e": 1.18}, "over_the_lowest_form_eV": {"r²SCAN": 0.0}}], "lowest_form_over_the_lowest_state_of_Sn_here_eV": {"r²SCAN": 0.0, "PBEsol": 0.0, "RPBE": 0.0}}, {"defect": "Sn in place of Ir, with one Ir vacancy", "searched": {"PET-MAD": {"starts": 59, "forms": 27, "paths": 75}, "r²SCAN": {"forms": 7, "paths": 3, "further_tops_looked_at": 2}}, "forms": [{"form": "A", "Sn": {"height_A": 0.0, "neighbours_A": {"Ir": [2.67, 2.68, 2.69, 2.69, 2.75, 2.75, 2.85, 2.85, 2.85, 2.85, 2.92]}, "next_atom_beyond_those_A": 3.68, "Voronoi_volume_A3": 16.4, "from_the_nearest_Ir_site_A": 0.19, "Bader_charge_e": 1.13}, "emptiest_Ir_site_before_it_was_emptied": {"height_A": 0.0, "neighbours_A": {"Ir": [2.72, 2.72, 2.72, 2.72, 2.72, 2.72, 2.73, 2.73, 2.73, 2.73, 2.73, 2.73]}, "next_atom_beyond_those_A": 3.85, "Voronoi_volume_A3": 14.3}, "nearest_atom_to_that_site_now_A": 2.53, "Sn_to_that_A": 2.53, "over_the_lowest_form_eV": {"r²SCAN": 0.0}}, {"form": "B", "Sn": {"height_A": 2.04, "neighbours_A": {"Ir": [2.67, 2.68, 2.68, 2.69, 2.75, 2.75, 2.84, 2.84, 2.86, 2.86, 2.92]}, "next_atom_beyond_those_A": 3.67, "Voronoi_volume_A3": 16.5, "from_the_nearest_Ir_site_A": 0.22, "Bader_charge_e": 1.16}, "emptiest_Ir_site_before_it_was_emptied": {"height_A": 0.0, "neighbours_A": {"Ir": [2.72, 2.72, 2.72, 2.72, 2.72, 2.72, 2.73, 2.73, 2.73, 2.73, 2.73, 2.73]}, "next_atom_beyond_those_A": 3.85, "Voronoi_volume_A3": 14.3}, "nearest_atom_to_that_site_now_A": 2.5, "Sn_to_that_A": 2.5, "over_the_lowest_form_eV": {"r²SCAN": 0.1}}, {"form": "C", "Sn": {"height_A": 0.0, "neighbours_A": {"Ir": [2.75, 2.75, 2.75, 2.75, 2.76, 2.76, 2.76, 2.76, 2.78, 2.78, 2.79, 2.79]}, "next_atom_beyond_those_A": 3.84, "Voronoi_volume_A3": 14.9, "from_the_nearest_Ir_site_A": 0.0, "Bader_charge_e": 1.15}, "emptiest_Ir_site_before_it_was_emptied": {"height_A": 0.0, "neighbours_A": {"Ir": [2.72, 2.72, 2.72, 2.72, 2.72, 2.72, 2.73, 2.73, 2.73, 2.73, 2.73, 2.73]}, "next_atom_beyond_those_A": 3.85, "Voronoi_volume_A3": 14.3}, "nearest_atom_to_that_site_now_A": 2.63, "Sn_to_that_A": 4.71, "over_the_lowest_form_eV": {"r²SCAN": 0.63}}], "lowest_form_over_the_lowest_state_of_Sn_here_eV": {"r²SCAN": 0.89, "PBEsol": 1.11, "RPBE": 0.85}, "main_hops": [{"hop": 1, "between_forms": ["A", "A"], "atoms_that_move_A": [["Sn", 2.33]], "Sn_at_the_top": {"height_A": 0.0, "neighbours_A": {"Ir": [2.44, 2.53, 2.53, 2.55, 2.97, 2.97, 2.97, 2.98]}, "next_atom_beyond_those_A": 3.52, "Voronoi_volume_A3": 18.3, "Bader_charge_e": 1.16}, "top_over_its_two_ends_eV": {"r²SCAN": [0.78, 0.78]}, "top_over_the_lowest_form_eV": {"r²SCAN": 0.78}}, {"hop": 2, "between_forms": ["C", "A"], "atoms_that_move_A": [["Ir", 2.61]], "Ir_at_the_top": {"height_A": 0.0, "neighbours_A": {"Ir": [2.41, 2.49, 2.5, 2.55, 2.83, 2.83, 2.92, 2.92]}, "next_atom_beyond_those_A": 3.42, "Voronoi_volume_A3": 17.5, "Bader_charge_e": 0.05}, "top_over_its_two_ends_eV": {"r²SCAN": [1.76, 2.39]}, "top_over_the_lowest_form_eV": {"r²SCAN": 2.39}}], "lowest_route_along_[1-10]": {"hops_in_a_repeat": 10, "repeat_A": {"[1-10]": 1.36, "[11-2]": 2.35}, "highest_hop": 2, "migration_barrier_eV": {"r²SCAN": 2.39, "PBEsol": 2.48, "RPBE": 2.21}}, "lowest_route_along_[11-2]": {"hops_in_a_repeat": 10, "repeat_A": {"[1-10]": 1.36, "[11-2]": 2.35}, "highest_hop": 2, "migration_barrier_eV": {"r²SCAN": 2.39, "PBEsol": 2.48, "RPBE": 2.21}}}, {"defect": "Sn as an interstitial, or on a site beside an interstitial Ir atom", "not_calculated": "The learned potential put this defect's forms, and any routes that it found, over 1 eV above another's."}], "result": {"in the perfect crystal": {"carried_in_r²SCAN_by": "Sn in place of Ir, with one Ir vacancy", "activation_energy_eV": {"r²SCAN": 3.88, "PBEsol": 4.21, "RPBE": 3.62}}, "along [1-10]": {"carried_in_r²SCAN_by": "Sn in place of Ir, with one Ir vacancy", "activation_energy_eV": {"r²SCAN": 3.28, "PBEsol": 3.59, "RPBE": 3.05}}, "along [11-2]": {"carried_in_r²SCAN_by": "Sn in place of Ir, with one Ir vacancy", "activation_energy_eV": {"r²SCAN": 3.28, "PBEsol": 3.59, "RPBE": 3.05}}, "segregation_energy_eV_negative_if_bound": {"r²SCAN": -0.1, "PBEsol": -0.12, "RPBE": -0.1}, "easiest_top_over_the_lowest_state_in_the_perfect_crystal_eV": {"r²SCAN": 3.17, "PBEsol": 3.47, "RPBE": 2.95}, "easiest_direction_less_the_perfect_crystal_eV": {"r²SCAN": -0.6, "PBEsol": -0.62, "RPBE": -0.57}, "agreement": "The methods agree on the sign. In r²SCAN, PBEsol and RPBE the activation energy is lower along the boundary. They span 0.05 eV, or 8% of the largest.", "with_the_segregation_energy_counted": {"about": "That difference plus the segregation energy is the change in the activation energy of the flux of Sn, while it's dilute and in equilibrium with the perfect crystal. A strongly bound one soon fills its sites, and then gains less.", "easiest_direction_less_the_perfect_crystal_eV": {"r²SCAN": -0.71, "PBEsol": -0.74, "RPBE": -0.67}, "agreement": "The methods agree on the sign. In r²SCAN, PBEsol and RPBE that flux has a lower activation energy along the boundary. They span 0.07 eV, or 9% of the largest."}, "log10_rates": {"about": "The common logarithm of (kT/h) exp(−E/kT), per second, with that activation energy as E. The prefactor is assumed, and entropies and correlation are left out, so it may be off by a few powers of ten.", "at_100_C": {"easiest direction": {"r²SCAN": -31.4, "PBEsol": -35.6, "RPBE": -28.3, "spread": 7.3}, "perfect crystal": {"r²SCAN": -39.5, "PBEsol": -44.0, "RPBE": -36.0, "spread": 8.0}}, "at_400_C": {"easiest direction": {"r²SCAN": -11.4, "PBEsol": -13.7, "RPBE": -9.7, "spread": 4.0}, "perfect crystal": {"r²SCAN": -15.9, "PBEsol": -18.4, "RPBE": -14.0, "spread": 4.4}}}}, "structures": {"of": "Sn in place of Ir, with one Ir vacancy, at the boundary, relaxed in r²SCAN", "cell_A": [[8.1564, -4.7091, 0.0], [8.1564, 4.7091, 0.0], [0.0, 0.0, 26.646]], "boundary_at_z_A": 13.32, "symbols": "Ir Ir Ir Ir Ir Ir Ir Ir Ir Ir Ir Ir Ir Ir Ir Ir Ir Ir Ir Ir Ir Ir Ir Ir Ir Ir Ir Ir Ir Ir Ir Ir Ir Ir Ir Ir Ir Ir Ir Ir Ir Ir Ir Ir Ir Ir Ir Ir Ir Ir Ir Ir Ir Ir Ir Ir Ir Ir Ir Ir Ir Ir Ir Ir Ir Ir Ir Ir Ir Ir Ir Ir Ir Ir Ir Ir Ir Ir Ir Ir Ir Ir Ir Ir Ir Ir Ir Ir Ir Ir Ir Ir Ir Ir Ir Ir Ir Ir Ir Ir Ir Ir Ir Ir Ir Ir Ir Ir Ir Ir Ir Ir Ir Ir Ir Ir Ir Ir Ir Ir Ir Ir Ir Ir Ir Ir Ir Ir Ir Ir Ir Ir Ir Ir Ir Ir Ir Ir Ir Ir Ir Ir Sn", "lowest_form_A": [[0.68, 1.18, 0.0], [3.4, 1.18, 0.0], [4.76, 3.53, 0.0], [4.76, -1.18, 0.0], [6.12, 1.18, 0.0], [7.48, 3.53, 0.0], [7.48, -1.18, 0.0], [8.84, 1.18, 0.0], [10.2, 3.53, 0.0], [10.2, -1.18, 0.0], [11.56, 1.18, 0.0], [14.27, 1.18, 0.0], [2.04, 0.39, 2.23], [2.04, 1.96, 4.44], [0.68, 1.18, 6.66], [2.04, 0.39, 8.89], [2.07, 1.98, 11.05], [2.07, 1.98, 15.59], [2.04, 0.39, 17.76], [0.68, 1.18, 19.98], [2.04, 1.96, 22.21], [2.04, 0.39, 24.42], [4.76, 0.39, 2.23], [4.76, 1.96, 4.44], [3.4, 1.18, 6.66], [4.75, 0.4, 8.89], [4.74, 1.95, 11.12], [4.74, 1.95, 15.52], [4.75, 0.4, 17.76], [3.4, 1.18, 19.98], [4.76, 1.96, 22.21], [4.76, 0.39, 24.42], [6.12, 2.75, 2.23], [6.12, 4.32, 4.44], [4.76, 3.53, 6.66], [6.12, 2.75, 8.89], [6.12, 4.32, 11.1], [4.75, 3.51, 13.32], [6.12, 4.32, 15.54], [6.12, 2.75, 17.76], [4.76, 3.53, 19.98], [6.12, 4.32, 22.2], [6.12, 2.75, 24.42], [6.12, -1.96, 2.23], [6.12, -0.39, 4.44], [4.76, -1.18, 6.67], [6.11, -1.96, 8.88], [6.09, -0.38, 11.1], [4.76, -1.15, 13.32], [6.09, -0.38, 15.54], [6.11, -1.96, 17.77], [4.76, -1.18, 19.98], [6.12, -0.39, 22.21], [6.12, -1.96, 24.41], [7.48, 0.39, 2.23], [7.48, 1.96, 4.44], [6.12, 1.18, 6.66], [7.47, 0.39, 8.89], [7.47, 1.96, 11.1], [6.07, 1.17, 13.32], [7.47, 1.96, 15.55], [7.47, 0.39, 17.76], [6.12, 1.18, 19.99], [7.48, 1.96, 22.21], [7.48, 0.39, 24.41], [8.84, 2.75, 2.23], [8.84, 4.32, 4.44], [7.47, 3.53, 6.67], [8.84, 2.74, 8.87], [8.85, 4.3, 11.08], [7.45, 3.51, 13.32], [8.85, 4.3, 15.57], [8.84, 2.74, 17.77], [7.47, 3.53, 19.98], [8.84, 4.32, 22.2], [8.84, 2.75, 24.42], [8.84, -1.96, 2.23], [8.84, -0.39, 4.44], [7.48, -1.18, 6.67], [8.83, -1.96, 8.88], [8.83, -0.41, 11.1], [7.46, -1.16, 13.32], [8.83, -0.41, 15.54], [8.83, -1.96, 17.77], [7.48, -1.18, 19.98], [8.84, -0.39, 22.2], [8.84, -1.96, 24.42], [10.2, 0.39, 2.23], [10.2, 1.96, 4.44], [8.84, 1.18, 6.67], [10.2, 0.38, 8.89], [10.2, 1.96, 11.1], [8.84, 1.18, 13.32], [10.2, 1.96, 15.55], [10.2, 0.38, 17.76], [8.84, 1.18, 19.98], [10.2, 1.96, 22.21], [10.2, 0.39, 24.41], [11.56, 2.75, 2.23], [11.56, 4.32, 4.44], [10.2, 3.53, 6.66], [11.55, 2.75, 8.89], [11.55, 4.34, 11.13], [10.22, 3.48, 13.32], [11.55, 4.34, 15.52], [11.55, 2.75, 17.76], [10.2, 3.53, 19.99], [11.56, 4.32, 22.2], [11.55, 2.75, 24.42], [11.56, -1.96, 2.23], [11.56, -0.39, 4.44], [10.2, -1.18, 6.65], [11.57, -1.96, 8.87], [11.56, -0.42, 11.1], [10.23, -1.16, 13.32], [11.56, -0.42, 15.54], [11.57, -1.96, 17.78], [10.2, -1.18, 19.99], [11.56, -0.39, 22.21], [11.55, -1.96, 24.42], [12.92, 0.39, 2.23], [12.91, 1.96, 4.44], [11.56, 1.18, 6.67], [12.92, 0.39, 8.89], [12.91, 1.96, 11.1], [11.55, 1.16, 13.32], [12.91, 1.96, 15.54], [12.92, 0.39, 17.76], [11.56, 1.18, 19.97], [12.91, 1.96, 22.21], [12.91, 0.39, 24.41], [15.63, 0.39, 2.23], [15.63, 1.96, 4.44], [14.28, 1.18, 6.66], [15.64, 0.4, 8.89], [15.62, 1.97, 11.08], [14.27, 1.16, 13.32], [15.62, 1.97, 15.56], [15.64, 0.39, 17.76], [14.28, 1.18, 19.99], [15.63, 1.96, 22.2], [15.63, 0.39, 24.42], [0.87, 1.17, 13.32]], "top_of_the_easiest_route_A": [[0.68, 1.18, 0.0], [3.4, 1.18, 0.0], [4.76, 3.53, 0.0], [4.76, -1.18, 0.0], [6.12, 1.18, 0.0], [7.48, 3.53, 0.0], [7.48, -1.18, 0.0], [8.84, 1.18, 0.0], [10.2, 3.53, 0.0], [10.2, -1.18, 0.0], [11.56, 1.18, 0.0], [14.27, 1.18, 0.0], [2.04, 0.39, 2.23], [2.04, 1.96, 4.44], [0.68, 1.18, 6.66], [2.04, 0.39, 8.88], [2.08, 1.98, 11.1], [2.08, 1.98, 15.55], [2.04, 0.4, 17.76], [0.68, 1.18, 19.99], [2.04, 1.96, 22.21], [2.04, 0.39, 24.42], [4.76, 0.39, 2.23], [4.76, 1.96, 4.44], [3.4, 1.18, 6.66], [4.76, 0.39, 8.88], [4.76, 1.96, 11.11], [3.4, 1.2, 13.32], [4.76, 1.96, 15.53], [4.76, 0.39, 17.76], [3.4, 1.18, 19.99], [4.76, 1.96, 22.21], [4.76, 0.39, 24.42], [6.12, 2.75, 2.23], [6.12, 4.32, 4.43], [4.75, 3.53, 6.67], [6.12, 2.74, 8.87], [6.16, 4.29, 11.04], [6.16, 4.29, 15.6], [6.12, 2.74, 17.77], [4.75, 3.53, 19.98], [6.12, 4.32, 22.21], [6.12, 2.75, 24.42], [6.12, -1.96, 2.23], [6.12, -0.39, 4.43], [4.76, -1.17, 6.68], [6.1, -1.96, 8.87], [6.11, -0.41, 11.11], [4.76, -1.16, 13.32], [6.11, -0.41, 15.54], [6.1, -1.96, 17.77], [4.76, -1.17, 19.97], [6.12, -0.39, 22.21], [6.12, -1.96, 24.42], [7.48, 0.39, 2.23], [7.48, 1.96, 4.44], [6.12, 1.17, 6.65], [7.47, 0.38, 8.88], [7.45, 1.95, 11.09], [6.08, 1.19, 13.32], [7.46, 1.95, 15.55], [7.47, 0.38, 17.76], [6.12, 1.18, 19.99], [7.48, 1.96, 22.21], [7.48, 0.39, 24.41], [8.84, 2.75, 2.23], [8.84, 4.32, 4.44], [7.47, 3.53, 6.64], [8.82, 2.74, 8.86], [8.83, 4.31, 11.06], [7.44, 3.46, 13.32], [8.83, 4.31, 15.58], [8.83, 2.74, 17.78], [7.47, 3.53, 20.0], [8.84, 4.32, 22.2], [8.84, 2.75, 24.42], [8.84, -1.96, 2.23], [8.84, -0.39, 4.44], [7.47, -1.18, 6.66], [8.85, -1.96, 8.88], [8.85, -0.4, 11.1], [7.43, -1.14, 13.32], [8.85, -0.4, 15.54], [8.85, -1.96, 17.77], [7.48, -1.18, 19.99], [8.84, -0.39, 22.21], [8.84, -1.96, 24.42], [10.2, 0.39, 2.23], [10.19, 1.96, 4.44], [8.84, 1.18, 6.68], [10.21, 0.39, 8.9], [10.17, 1.97, 11.08], [8.79, 1.18, 13.32], [10.17, 1.97, 15.57], [10.21, 0.39, 17.75], [8.84, 1.18, 19.97], [10.19, 1.96, 22.21], [10.2, 0.39, 24.42], [11.56, 2.75, 2.23], [11.56, 4.32, 4.44], [10.2, 3.53, 6.66], [11.55, 2.74, 8.9], [11.56, 4.32, 11.1], [10.17, 3.56, 13.32], [11.56, 4.32, 15.54], [11.55, 2.74, 17.75], [10.2, 3.53, 19.98], [11.56, 4.32, 22.2], [11.56, 2.75, 24.42], [11.56, -1.96, 2.23], [11.56, -0.39, 4.44], [10.19, -1.18, 6.66], [11.57, -1.95, 8.89], [11.6, -0.4, 11.17], [10.22, -1.18, 13.32], [11.6, -0.4, 15.48], [11.57, -1.95, 17.76], [10.19, -1.18, 19.98], [11.56, -0.39, 22.21], [11.56, -1.96, 24.42], [12.92, 0.39, 2.22], [12.91, 1.96, 4.44], [11.56, 1.18, 6.66], [12.92, 0.39, 8.88], [12.93, 1.93, 11.17], [11.36, 1.3, 13.32], [12.93, 1.93, 15.48], [12.92, 0.4, 17.76], [11.56, 1.18, 19.99], [12.91, 1.96, 22.21], [12.92, 0.39, 24.42], [15.64, 0.39, 2.23], [15.63, 1.96, 4.44], [14.27, 1.18, 6.65], [15.64, 0.4, 8.87], [15.62, 1.99, 11.04], [13.49, 0.18, 13.32], [15.62, 2.0, 15.61], [15.64, 0.4, 17.78], [14.27, 1.18, 19.99], [15.63, 1.96, 22.21], [15.63, 0.39, 24.42], [0.47, 1.19, 13.32]]}, "run_times": ["search for forms and paths on the learned potential PET-MAD, 13 runs (107 to 144 atoms): 2 to 4,527 s each on 8 vCPUs (AMD EPYC, Intel Xeon).", "search for forms and paths on the learned potential PET-MAD, 2 runs (143 to 145 atoms): 366 to 5,416 s each on 16 vCPUs (AMD EPYC).", "force constants on the learned potential PET-MAD, from which DFT's optimiser starts, 8 runs (143 to 144 atoms): 42 to 115 s each on 8 vCPUs (AMD EPYC, Intel Xeon).", "r²SCAN relaxations of forms, paths and saddles in the DFT code, 8 runs (143 to 144 atoms): 14 to 56 s each on one H100.", "r²SCAN single point, with a search for lower electronic states, in the DFT code, 12 runs (107 to 144 atoms): 47 to 81 s each on one H100.", "PBEsol stresses of the perfect crystal, for its lattice, in the DFT code (1 atoms): 5 s on 16 vCPUs (AMD EPYC).", "PBEsol single point, with a search for lower electronic states, in the DFT code, 4 runs (143 to 144 atoms): 24 to 27 s each on one H100.", "RPBE stresses of the perfect crystal, for its lattice, in the DFT code (1 atoms): 5 s on 16 vCPUs (AMD EPYC).", "RPBE single point, with a search for lower electronic states, in the DFT code, 4 runs (143 to 144 atoms): 27 to 30 s each on one H100.", "r²SCAN single point, with a search for lower electronic states, in the DFT code, 2 runs (108 to 144 atoms): 49 to 61 s each on one H200.", "PBEsol single point, with a search for lower electronic states, in the DFT code (144 atoms): 27 s on one H200.", "RPBE single point, with a search for lower electronic states, in the DFT code (144 atoms): 25 s on one H200.", "r²SCAN relaxations of forms, paths and saddles in the DFT code, 5 runs (107 to 108 atoms): 376 to 874 s each on 8 vCPUs (AMD EPYC 9755).", "PBEsol single point, with a search for lower electronic states, in the DFT code, 4 runs (107 to 108 atoms): 214 to 252 s each on 8 vCPUs (AMD EPYC, AMD EPYC 9755).", "RPBE single point, with a search for lower electronic states, in the DFT code, 4 runs (107 to 108 atoms): 233 to 444 s each on 8 vCPUs (AMD EPYC, AMD EPYC 9755)."]}